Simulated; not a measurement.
{"formula": "RbSrBeBr5", "space_group": "C2/c", "property": "relaxed structure and formation energy", "method": {"name": "r²SCAN+rVV10", "program": "dft"}, "notes": ["A learned potential took the relaxation's first steps, and DFT finished it. No distortion of lower symmetry was looked for, except any that an order of spins or orbitals brings, so the crystal may be unstable against one.", "The hull is built from a list of measured and predicted phases of these elements, in the same method. Most of those were relaxed by a learned potential and then loosely by DFT, which in a few left the potential's cell as it was.", "A label such as Br1 counts that element's sites, in the structure's order.", "The formation energy is relative to bcc Rb, fcc Sr (ferromagnetic in r²SCAN+rVV10, unlike the real metal; the moments lower that metal by about 8 meV per Sr atom), hcp Be and solid Br₂.", "Our list of phases has no other structure of this formula, so none was compared.", "The gap of a halide in r²SCAN+rVV10 is typically 25 to 35% too narrow, by our tests."], "structure": {"cell": {"a": 9.397, "b": 12.641, "c": 10.192, "beta": 114.29}, "sites": [["Rb", "4e", 0, 0.3629, 0.25], ["Sr", "4a", 0, 0, 0], ["Be", "4e", 0, 0.6888, 0.25], ["Br", "4e", 0, 0.1071, 0.25], ["Br", "8f", 0.122, 0.2142, 0.6498], ["Br", "8f", 0.165, 0.4114, 0.9257]], "relaxed_in": "r²SCAN+rVV10", "before_relaxation": {"source": "a calculated one from the Alexandria database", "space_group": "C2/c", "cell": {"a": 9.673, "b": 12.731, "c": 10.639, "beta": 114.46}, "sites": [["Rb", "4e", 0, 0.3568, 0.25], ["Sr", "4a", 0, 0, 0], ["Be", "4e", 0, 0.6876, 0.25], ["Br", "4e", 0, 0.0981, 0.25], ["Br", "8f", 0.115, 0.2153, 0.6489], ["Br", "8f", 0.1649, 0.4137, 0.9144]]}}, "values": {"formation_energy_eV_per_atom": -1.797, "energy_above_hull_meV_per_atom": 72, "cohesive_energy_eV_per_atom": 3.56, "band_gap_eV": 5.07, "gap_is_direct": false, "least_direct_gap_eV": 5.1, "density_g_per_cm3": 3.5, "volume_Å3_per_atom": 34.48, "magnetic_order": "none", "dimensions_of_bonding": 3, "is_polar": false, "nearest_neighbours_Å": {"Be–Br": 2.2, "Sr–Br": 2.89, "Rb–Br": 3.23}, "neighbours": {"Rb": "9 Br (5 at 3.23 to 3.41 and 4 at 4.20 to 4.23 Å) and 1 Be at 4.12 Å", "Sr": "6 Br (2 at 2.89, 2 at 3.09 and 2 at 3.13 Å) [SrBr₆ octahedron, angles 84 to 96°]", "Be": "4 Br (2 at 2.20 and 2 at 2.22 Å) [BeBr₄ tetrahedron, angles 106 to 112°]", "Br1": "2 Sr at 2.89 Å (124° apart) and 1 Rb at 3.23 Å", "Br2": "1 Be at 2.20 Å, 1 Sr at 3.09 Å and 2 Rb at 3.41 and 4.20 Å", "Br3": "1 Be at 2.22 Å, 1 Sr at 3.13 Å and 2 Rb at 3.39 and 4.23 Å"}, "lowest_mixture_of_other_formulas": [{"formula": "RbBeBr3", "space_group": "C2/m", "share_of_atoms": 0.625, "formation_energy_eV_per_atom": -1.536, "structure_is_from": "OQMD"}, {"formula": "SrBr2", "space_group": "P4/n", "share_of_atoms": 0.375, "formation_energy_eV_per_atom": -2.424, "structure_is_from": "the Materials Project"}], "energy_above_that_mixture_meV_per_atom": 72}, "notes_on_the_results": {"notes": ["Through its 6 Br, Sr shares corners with 2 Sr (Sr–Br–Sr 124°) and 4 Be. Through its 4 Br, Be shares corners with 4 Sr. That count leaves out Rb.", "No moments survive from a start with parallel spins.", "The band gap is indirect, from the zone-boundary point k = (0, 1, 0) to Γ. The least direct gap lies at Γ. Here k is in the reciprocal axes of the conventional cell."], "on_the_method": {"known_error": "On compounds with a large volume per atom in our tests, it missed measured formation enthalpies by 0.06 eV per atom and volumes by 1.7% on average. Its competing phases and elements may have used any of our builds. Put on one zero, their energies agreed within 0.13 meV per atom in nine of ten, but about one magnetic run in fifty ended in another state."}}, "run_times": {"relaxation_and_ground_state": ["The learned potential PET-MAD, first guess at the structure, which DFT may not use (16 atoms): 11 s on 4 vCPUs (AMD EPYC).", "r²SCAN+rVV10 single point, 2 runs (16 atoms): 11 s (3×3×3 k-mesh, spin-polarised) and 11 s (84 k-points) on 16 vCPUs (Intel Xeon).", "r²SCAN+rVV10 relaxation (16 atoms, 3×3×3 k-mesh, 6 steps): 13 s on 16 vCPUs (Intel Xeon).", "r²SCAN+rVV10 single point with band energies, 2 runs (16 atoms, 3×3×3 k-mesh): 13 s (bands at 10 k-points) and 14 s (bands at 52 k-points) on 16 vCPUs (Intel Xeon).", "Together these used 17 vCPU-minutes."]}}